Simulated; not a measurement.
{"series": "A metal's adatom takes a ligand from the terrace and desorbs (the element that it takes: O; the atoms of that element that it already has: 3; its other ligands, which are O atoms: 0; the atoms of that element on the cell's terrace: 1)", "what_changes": "the metal and its face", "about": "These values are gathered from the members' own records, and the series may have further members that aren't given here. A pair of members is compared in the methods that have both. The methods disagree on it if two put it in opposite orders, each by more than any stated margin, and it's otherwise too close to tell if one is within that margin. Signs are counted likewise. A percentage is null where the mean size is within the margin. Agreement between methods doesn't show that they're right.", "quantities": [{"quantity": "the barrier to the ligand's uptake, from the lowest earlier minimum, in eV", "methods_and_checks": [{"for": ["Ru on Ru(0001)"], "about": "Plane-wave PAW DFT on slabs in the DFT code, with no zero-point terms. A learned potential proposed the structures, r²SCAN+rVV10 converged them, and any other method is a single point on those. This sort of step hasn't been checked against measurements. In a related check of 14 measured bonds of H, O, Cl and I atoms to metals, r²SCAN+rVV10 overbound by a mean 12% (28% in the four with a halogen), where RPBE erred by 5%. RPBE has no dispersion term, so can put a state that dispersion binds, as it does a large adsorbed molecule, far too high. The methods' agreement is therefore also counted without it. Each member's path starts from just one arrangement. So a difference of several tenths of an eV, or as much as a barrier itself, may only reflect the side from which the ligand comes, or a missed path."}, {"for": ["Ru on Ru(10-10)"], "about": "Plane-wave PAW DFT on slabs in the DFT code, with no zero-point terms. A learned potential proposed the structures, r²SCAN+rVV10 converged them, and any other method is a single point on those. This sort of step hasn't been checked against measurements. In a related check of 14 measured bonds of H, O, Cl and I atoms to metals, r²SCAN+rVV10 overbound by a mean 12% (28% in the four with a halogen), where RPBE erred by 5%. The methods' agreement is therefore also counted without them. Each member's path starts from just one arrangement. So a difference of several tenths of an eV, or as much as a barrier itself, may only reflect the side from which the ligand comes, or a missed path."}], "members": [{"member": "Ru on Ru(0001)", "note": "Its own record lists a doubt. Its saddle is very loose, or another motion's. It counts from a form of the surface 0.29 eV below the prepared one. One of its adsorbed product's ligands still sits in a hollow of the terrace. The barrier's saddle is that of the approach across the terrace, with the new bond's atoms still 3.5 Å apart. The barrier counts from before a move of 4.1 Å to the path's start, whose own saddle wasn't located. ", "r²SCAN+rVV10": 1.27, "rev-vdW-DF2": 1.14, "RPBE": 1.44}, {"member": "Ru on Ru(10-10)", "note": "Its own record lists a doubt. The barrier's saddle is that of the approach across the terrace, with the new bond's atoms still 3.1 Å apart. The barrier counts from before a move of 5.7 Å to the path's start, whose own saddle wasn't located. ", "r²SCAN+rVV10": 0.68, "rev-vdW-DF2": 0.66, "RPBE": 0.6}], "agreement": {"margin": 0.03, "rev-vdW-DF2 against r²SCAN+rVV10": {"on_each_member's_sign": {"agree": 2, "disagree": 0}, "on_each_pair's_order": {"agree": 1, "disagree": 0}, "mean_difference": -0.075, "mean_absolute_difference_as_percent_of_the_mean_size": 7.7, "mean_absolute_difference_in_changes_between_members_as_percent_of_their_mean_size": 18.6}, "RPBE against r²SCAN+rVV10": {"on_each_member's_sign": {"agree": 2, "disagree": 0}, "on_each_pair's_order": {"agree": 1, "disagree": 0}, "mean_difference": 0.045, "mean_absolute_difference_as_percent_of_the_mean_size": 12.8, "mean_absolute_difference_in_changes_between_members_as_percent_of_their_mean_size": 42.4}}}, {"quantity": "the reaction energy of the ligand's uptake, to the lowest adsorbed product found, in eV", "methods_and_checks": [{"for": ["Ru on Ru(0001)"], "about": "Plane-wave PAW DFT on slabs in the DFT code, with no zero-point terms. A learned potential proposed the structures, r²SCAN+rVV10 converged them, and any other method is a single point on those. This sort of step hasn't been checked against measurements. In a related check of 14 measured bonds of H, O, Cl and I atoms to metals, r²SCAN+rVV10 overbound by a mean 12% (28% in the four with a halogen), where RPBE erred by 5%. RPBE has no dispersion term, so can put a state that dispersion binds, as it does a large adsorbed molecule, far too high. The methods' agreement is therefore also counted without it."}, {"for": ["Ru on Ru(10-10)"], "about": "Plane-wave PAW DFT on slabs in the DFT code, with no zero-point terms. A learned potential proposed the structures, r²SCAN+rVV10 converged them, and any other method is a single point on those. This sort of step hasn't been checked against measurements. In a related check of 14 measured bonds of H, O, Cl and I atoms to metals, r²SCAN+rVV10 overbound by a mean 12% (28% in the four with a halogen), where RPBE erred by 5%. The methods' agreement is therefore also counted without them."}], "members": [{"member": "Ru on Ru(0001)", "note": "Its own record lists a doubt. It counts from a form of the surface 0.29 eV below the prepared one. One of its adsorbed product's ligands still sits in a hollow of the terrace.", "r²SCAN+rVV10": 1.17, "rev-vdW-DF2": 1.14, "RPBE": 1.45}, {"member": "Ru on Ru(10-10)", "note": "Its own record lists a doubt.", "r²SCAN+rVV10": 0.08, "rev-vdW-DF2": 0.12, "RPBE": 0.11}], "agreement": {"margin": 0.03, "rev-vdW-DF2 against r²SCAN+rVV10": {"on_each_member's_sign": {"agree": 2, "disagree": 0}, "on_each_pair's_order": {"agree": 1, "disagree": 0}, "mean_difference": 0.005, "mean_absolute_difference_as_percent_of_the_mean_size": 5.6, "mean_absolute_difference_in_changes_between_members_as_percent_of_their_mean_size": 6.4}, "RPBE against r²SCAN+rVV10": {"on_each_member's_sign": {"agree": 2, "disagree": 0}, "on_each_pair's_order": {"agree": 1, "disagree": 0}, "mean_difference": 0.155, "mean_absolute_difference_as_percent_of_the_mean_size": 24.8, "mean_absolute_difference_in_changes_between_members_as_percent_of_their_mean_size": 22.9}}}, {"quantity": "the desorption energy of the lowest adsorbed product found, in eV", "methods_and_checks": [{"for": ["Ru on Ru(0001)"], "about": "Plane-wave PAW DFT on slabs in the DFT code, with no zero-point terms. A learned potential proposed the structures, r²SCAN+rVV10 converged them, and any other method is a single point on those. This sort of step hasn't been checked against measurements. In a related check of 14 measured bonds of H, O, Cl and I atoms to metals, r²SCAN+rVV10 overbound by a mean 12% (28% in the four with a halogen), where RPBE erred by 5%. RPBE has no dispersion term, so can put a state that dispersion binds, as it does a large adsorbed molecule, far too high. The methods' agreement is therefore also counted without it."}, {"for": ["Ru on Ru(10-10)"], "about": "Plane-wave PAW DFT on slabs in the DFT code, with no zero-point terms. A learned potential proposed the structures, r²SCAN+rVV10 converged them, and any other method is a single point on those. This sort of step hasn't been checked against measurements. In a related check of 14 measured bonds of H, O, Cl and I atoms to metals, r²SCAN+rVV10 overbound by a mean 12% (28% in the four with a halogen), where RPBE erred by 5%. The methods' agreement is therefore also counted without them."}], "members": [{"member": "Ru on Ru(0001)", "note": "Its own record lists a doubt. One of its adsorbed product's ligands still sits in a hollow of the terrace.", "r²SCAN+rVV10": 5.35, "rev-vdW-DF2": 4.55, "RPBE": 2.5}, {"member": "Ru on Ru(10-10)", "note": "Its own record lists a doubt.", "r²SCAN+rVV10": 7.76, "rev-vdW-DF2": 7.13, "RPBE": 5.18}], "agreement": {"margin": 0.03, "rev-vdW-DF2 against r²SCAN+rVV10": {"on_each_member's_sign": {"agree": 2, "disagree": 0}, "on_each_pair's_order": {"agree": 1, "disagree": 0}, "mean_difference": -0.715, "mean_absolute_difference_as_percent_of_the_mean_size": 10.9, "mean_absolute_difference_in_changes_between_members_as_percent_of_their_mean_size": 7.1}, "RPBE against r²SCAN+rVV10": {"on_each_member's_sign": {"agree": 2, "disagree": 0}, "on_each_pair's_order": {"agree": 1, "disagree": 0}, "mean_difference": -2.71, "mean_absolute_difference_as_percent_of_the_mean_size": 41.4, "mean_absolute_difference_in_changes_between_members_as_percent_of_their_mean_size": 11.2}}}, {"quantity": "the reaction energy, to the product in the gas, in eV", "methods_and_checks": [{"for": ["Ru on Ru(0001)"], "about": "Plane-wave PAW DFT on slabs in the DFT code, with no zero-point terms. A learned potential proposed the structures, r²SCAN+rVV10 converged them, and any other method is a single point on those. This sort of step hasn't been checked against measurements. In a related check of 14 measured bonds of H, O, Cl and I atoms to metals, r²SCAN+rVV10 overbound by a mean 12% (28% in the four with a halogen), where RPBE erred by 5%. RPBE has no dispersion term, so can put a state that dispersion binds, as it does a large adsorbed molecule, far too high. The methods' agreement is therefore also counted without it."}, {"for": ["Ru on Ru(10-10)"], "about": "Plane-wave PAW DFT on slabs in the DFT code, with no zero-point terms. A learned potential proposed the structures, r²SCAN+rVV10 converged them, and any other method is a single point on those. This sort of step hasn't been checked against measurements. In a related check of 14 measured bonds of H, O, Cl and I atoms to metals, r²SCAN+rVV10 overbound by a mean 12% (28% in the four with a halogen), where RPBE erred by 5%. The methods' agreement is therefore also counted without them."}], "members": [{"member": "Ru on Ru(0001)", "note": "Its own record lists a doubt. It counts from a form of the surface 0.29 eV below the prepared one. One of its adsorbed product's ligands still sits in a hollow of the terrace.", "r²SCAN+rVV10": 6.51, "rev-vdW-DF2": 5.68, "RPBE": 3.95}, {"member": "Ru on Ru(10-10)", "note": "Its own record lists a doubt.", "r²SCAN+rVV10": 7.84, "rev-vdW-DF2": 7.25, "RPBE": 5.29}], "agreement": {"margin": 0.03, "rev-vdW-DF2 against r²SCAN+rVV10": {"on_each_member's_sign": {"agree": 2, "disagree": 0}, "on_each_pair's_order": {"agree": 1, "disagree": 0}, "mean_difference": -0.71, "mean_absolute_difference_as_percent_of_the_mean_size": 9.9, "mean_absolute_difference_in_changes_between_members_as_percent_of_their_mean_size": 18.0}, "RPBE against r²SCAN+rVV10": {"on_each_member's_sign": {"agree": 2, "disagree": 0}, "on_each_pair's_order": {"agree": 1, "disagree": 0}, "mean_difference": -2.55, "mean_absolute_difference_as_percent_of_the_mean_size": 35.6, "mean_absolute_difference_in_changes_between_members_as_percent_of_their_mean_size": 0.8}}}]}